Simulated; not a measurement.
{"formula": "Ca2SeS", "space_group": "R-3m", "property": "refractive index and optical absorption", "method": {"name": "r²SCAN by independent particles, moved to HSE06's gap, without excitons, local fields, phonons or spin–orbit coupling", "program": "dft", "known_error": "In our tests on 54 crystals with direct gaps over 1.2 eV, it missed the refractive index measured below the gap by 3% on average, while Abbe numbers were about a quarter too high, and absorption near the edge was often only half the measured."}, "notes": ["The onsets share the error of HSE06's gap. In our tests on 150 semiconductors to which it gave 1 to 4 eV, HSE06 missed the measured gap by 0.3 eV on average, and was up to about 1 eV too narrow in ionic ones.", "Coordinates of k are in the reciprocal axes of the conventional cell.", "The remaining notes are on the crystal's structure and ground state.", "The gap in r²SCAN is typically 20 to 30% too narrow, by our tests."], "caution": "Some of these results are doubtful; see the notes after them.", "values": {"refractive_index_at_long_wavelengths": 2.18, "electronic_permittivity": 4.76, "refractive_index_at_589_nm": 2.27, "birefringence_at_long_wavelengths": 0.002, "birefringence_at_589_nm": 0.001, "abbe_number": 18, "onset_of_direct_absorption_at_1_per_μm_eV": 3.97, "onset_above_band_gap_eV": 0.89, "onset_of_direct_absorption_at_10_per_μm_eV": 4.16, "direct_absorption_at_589_nm_per_μm": 0, "efficiency_of_an_ideal_solar_cell_0.5_μm_thick_by_direct_absorption_percent": 0.0}, "structure": {"cell": {"a": 4.11, "c": 20.158}, "sites": [["Ca", "6c", 0, 0, 0.2471], ["Se", "3a", 0, 0, 0], ["S", "3b", 0, 0, 0.5]], "relaxed_in": "r²SCAN", "starting_structure": "a calculated one from the Alexandria database"}, "ground_state": {"method": "r²SCAN", "program": "dft", "energy_above_hull_meV_per_atom": 7, "magnetic_order": "none"}, "notes_on_the_results": {"notes": ["Every transition is moved up by 0.60 eV, which makes the least direct gap 3.97 eV, as in HSE06. The band gap in HSE06 is 3.08 eV, and without phonons nothing is absorbed between the two.", "The transition across r²SCAN's least direct gap, at the zone-boundary point k = (0, 0.5, 1), is allowed: its Kane energy 2|p|²/m is 1.83 eV, as a mean over polarisations (2.7 across c and 0.00 along c). Another strong transition lies only 0.15 eV higher, and isn't counted.", "Some polarisation reaches 1 per μm at 3.97 eV, and at 4.10 eV all of them do, a spread of 0.13 eV. By axis, it is first reached at 3.97 eV across c and 4.10 eV along c.", "Up to 11 eV, the mean ε₂, smoothed, has a peak of 7.4 at 7.2 eV.", "Sunlight (AM1.5G) offers 1.4 mA/cm² above the band gap of 3.08 eV, of which a film 500 nm thick on a mirror, with no reflection at its front, absorbs 0.0 by direct transitions. With only the radiative loss of a perfect absorber with that gap, a film's efficiency would be 0.0%. With so indirect a gap a real film also absorbs with a phonon's help, as silicon does, and could be far more efficient.", "Spin–orbit coupling, which is left out, narrows the least direct gap by 0.05 eV, and may move the onsets by as much."]}, "run_times": {"this_property": ["HSE06 single point with band energies (4 atoms, 108 k-points, bands at 1 k-point): 9 s on 16 vCPUs (AMD EPYC).", "r²SCAN single point with independent-particle optics, 2 runs (4 atoms, 196 k-points): 6 s (1 k-point for the optics, 19 empty bands) and 2.2 min (29 empty bands) on 4 vCPUs (AMD EPYC).", "Together these used 12 vCPU-minutes."]}}